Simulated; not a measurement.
{"formula": "PdSnSe4", "space_group": "P2/m", "property": "plasma frequency and Fermi velocity", "method": {"name": "r²SCAN+rVV10", "program": "The DFT code and BoltzTraP2 26.3.1", "known_error": "In our tests on 28 metals, its plasma frequencies missed the measured ones by 13% in the median and were mostly too high, most of all in the magnets Fe and FeSn, at 1.7 and 2.6 times the measured."}, "notes": ["BoltzTraP2 interpolated the bands from 1088 irreducible k-points. The sums over the Fermi surface are at 300 K, without spin–orbit coupling. The plasma frequency is Drude's, unscreened. All electrons are taken to have one mean free path λ, which isn't calculated. Correlations that make electrons heavier are left out."], "caution": "Some of these results are doubtful; see the notes after them.", "values": {"plasma_frequency_eV": 1.11, "rms_fermi_velocity_1e5_m_per_s": 3.27, "resistivity_times_mean_free_path_1e-16_ohm_m2": 140, "lowest_plasma_frequency_eV": 0.76, "highest_plasma_frequency_eV": 1.42, "resistivity_times_mean_free_path_along_best_axis_1e-16_ohm_m2": 89.7, "resistivity_times_mean_free_path_along_worst_axis_1e-16_ohm_m2": 266}, "structure": {"cell": {"a": 5.611, "b": 3.795, "c": 6.514, "beta": 91.38}, "sites": [["Pd", "1a", 0, 0, 0], ["Sn", "1f", 0, 0.5, 0.5], ["Se", "2m", 0.2702, 0, 0.3214], ["Se", "2n", 0.2434, 0.5, 0.857]], "relaxed_in": "r²SCAN+rVV10", "starting_structure": "a calculated one from the Alexandria database"}, "ground_state": {"method": "r²SCAN+rVV10", "program": "dft", "energy_above_hull_meV_per_atom": 7, "magnetic_order": "none"}, "notes_on_the_results": {"notes": ["The plasma frequency is 1.42 eV at 24° from the normal to the bc plane, 1.05 at 16° from [10−1] and 0.76 along b, with a root mean square of 1.11. On their own k-mesh, these sums have 0.10 states per eV and atom at the Fermi level.", "The resistivity times λ is 89.7 × 10⁻¹⁶ Ω m² at 20° from [101], 152 at 12° from [10−1] and 266 along b, with a harmonic mean of 140.", "In this method it has few carriers, whose number rests on a slight overlap of the bands, so these figures are only rough.", "The remaining notes are on the crystal's structure and ground state.", "The crystal lies 7 meV per atom above another structure of this formula, one from OQMD in space group C2/m."]}, "run_times": {"this_property": ["r²SCAN+rVV10 single point with band energies, 5 runs (6 atoms, 324 k-points): from 7 s (bands at 145 k-points) to 18 s (bands at 1,088 k-points) on 16 vCPUs (AMD EPYC), summing to 61 s.", "BoltzTraP2, band interpolation and Boltzmann transport, 3 runs (6 atoms, 3 bands): from 2 s (145 irreducible k-points) to 5 s (1,088 irreducible k-points) on 4 vCPUs (AMD EPYC), summing to 10 s.", "Together these used 17 vCPU-minutes."]}}